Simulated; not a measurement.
{"property": "capture of carriers at a defect's level", "host": "monoclinic HfO₂", "formula": "HfO2", "space_group": "P2_1/c", "defect": "F on a site of O next to a vacancy of Hf", "symbol": "F_O–v_Hf", "level": "(0/-1)", "lies_on": "site 2 of O's 2 kinds (3 Hf at a mean 2.08 Å in the crystal)", "series": ["Capture at the levels of F_O–v_Hf in monoclinic HfO₂", "Capture at the (0/-1) level of F_O in monoclinic HfO₂, alone and with a neighbouring defect", "Capture at the (0/-1) level of v_Hf in monoclinic HfO₂, alone and with a neighbouring defect"], "method": "Every value is calculated by DFT, and not measured, in our plane-wave PAW DFT code. Each is under its method's name: the screened hybrid HSE06; DD-r²SCAN, which is r²SCAN with a share of 1/ε∞ = 0.22 of unscreened exact exchange; the middle-range hybrid HISS; or plain r²SCAN, whose gap is too narrow. The cell has 144 sites, on r²SCAN's lattice, with one mean-value k-point and smooth cutoffs centred on 510 eV (HSE06 and HISS) and 570 eV (DD-r²SCAN and r²SCAN). Each charge's start came from a search of many sites, shapes and spins in r²SCAN and HSE06, on an earlier build. HSE06 relaxed those starts. To find two states that a downhill path joins, one charge's structure is then given the other charge and relaxed. Each method relaxed both states at those spins, and followed each along the line through the minima, with closed shells kept unpolarised. Lower electronic states were searched for at both minima's structures, and not at the other points. The points take a looser SCF tolerance than the default, which moved a test's energy by under 0.2 meV. Where the carrier leaves its orbital on the defect, the difference of the two curves is extended as a straight line. Levels have Kumagai and Oba's correction (Phys. Rev. B 89, 195205), and count from that method's own band edges. The ions beyond the cell are added, as a second vibration that a point charge displaces, to the relaxation energies, Huang–Rhys factors, light, barriers and cross-sections. Cross-sections follow Alkauskas, Yan and Van de Walle (Phys. Rev. B 90, 075202), on each method's anharmonic curves. All take HSE06's electron–phonon coupling with the bands within 26 meV of the edge, uncorrected for the cell's charge, and a point charge's Sommerfeld factor at HSE06's harmonic mean mass. That analysis is by our own code. There is no spin–orbit coupling, dispersion term, vibrational entropy or narrowing of the gap by vibrations.", "lab_check": {"result": "This kind missed most of the marks that were set before it was compared with measurements. Only its levels passed. The figures are HSE06's, mostly for Si, Ge and GaN, and no gate oxide or silicon nitride was checked.", "levels": "Passed in HSE06 and DD-r²SCAN, and missed in the other two. 55 of 57 were found, and missed by 0.13 eV on average (10% of the gap), and by up to 0.67. DD-r²SCAN's missed by 0.13, HISS's by 0.18 and r²SCAN's by 0.28. Differences within a host missed by 0.14 eV, which is 90% of their mean size, though those over 0.2 eV had the right sign in 93% of pairs. The only three in oxides (Ga₂O₃ and ZnO) were all about 0.4 eV too shallow (34 to 71% of their depth). HSE06's gaps of GaN and AlN are 8% too narrow, and the other hybrids' 5 to 16% too wide. Oxides' gaps may be further off.", "relaxation_energies": "Missed. 20 were too large by 0.17 eV on average (53% of the measured mean), as an offset and not a factor, and the other hybrids' were larger still. In GaN about 0.07 eV of that comes from how the measured ones are defined. Changes within a host were good to 28%, and those over 0.1 eV had the right sign in 96% of pairs. Ten phonon energies were 37% too low, largely as they leave out the ions beyond the cell.", "light": "Missed. All 16 energies were too low, by 0.45 eV on average (17%; DD-r²SCAN's missed by 12% and HISS's by 11%) and by up to 1.3 in ZnO, though changes over 0.2 eV within a host all had the right sign. Ten widths in GaN were within 11% on average, but their order was unreliable.", "cross_sections": "Missed badly. 30 of 44 got a value. The 16 that release under three times their relaxation energy were off by a median factor of 10, and by up to 10⁵. The other 14 were off by a median factor of about 6,000, and by up to 10¹⁰ or more, nearly all too low, as were all 7 at attractive centres.", "barriers": "Missed. The cross-sections' own had a value for only 11, which missed by 0.02 eV on average, or as much as their size. Of the 16 classical barriers on the curves, 8 were under 0.1 eV, and the rest were 0.12 to 2.3 eV. So a high barrier or a small cross-section here doesn't show that the real capture is slow."}, "known_error": "A random sample, of 69 levels of 25 defects, was repeated in HSE06 in a cell about twice as large, at one k-point. In gaps over 2 eV the levels moved by 0.3% of the gap on average, the relaxation energies by 1.5% of their mean and the barriers by 5% of theirs. In narrower gaps those were 1.3%, 7% and 27%, the last mostly in a few cases. Cross-sections typically moved under twofold, but at worst by over 10⁵ (in Ge). By the later, fuller set of those repeats, about one in nine distances between the minima, and one in seven Huang–Rhys factors, moved by 10% or more. Searching 26 crossings in all coordinates changed their barriers by about 20% of their mean, and lowered 5 by over 0.1 eV. In a small cell, VASP's HSE06 repeated 172 sums of the two relaxation energies to 0.3% of their mean in the wider gaps, and to 0.5% in the narrower. In one more it ended in another electronic state, and was 55% higher. A barrier that rests on an extended curve is rough. Searching 61 defects again, with three times the random moves, found a lower state at 7 of their 183 stable charges (4%).", "definitions": "Q is the mass-weighted distance along the straight line from the higher charge's minimum (x = 0) to the lower's (x = 1). A charge's relaxation energy is its energy at the other's structure above its own minimum. Its phonon energy is from the cell's curvature along Q about that minimum, and its Huang–Rhys factor counts the phonons in its relaxation. A barrier on the curves is the least classical energy at which the two states meet, with the carrier at its band's edge. Tunnelling or a crossing off the line can make a real activation energy far lower, and a repulsive centre's field adds to it. Marcus's is (released − λ)²/4λ, for the mean relaxation energy λ, where the two are within twofold. A capture is inverted if it releases more than the final charge's relaxation energy. Light's energies are vertical ones, between the level and that band's edge. They're given where they lie in the gap and both charges keep the carrier on the defect, and don't show that it glows. A width is at half height, for a Gaussian. It takes one vibration along the line for all those in the cell, and so is narrower than they would give wherever soft and stiff ones both take part. A cross-section is for direct capture by many phonons alone, into one final structure, and is the coefficient over √(3kT/m), with the density-of-states mass. It leaves out capture through excited or hydrogen-like states, other vibrations, Auger capture and light, so a real one can be far larger. The carrier is taken to be in its band, though many oxides trap holes by themselves. A host's atom between the sites, with an empty site beside it, has sometimes just swung aside by about 1 Å, with its bonds whole. A small v is a vacancy.", "notes_with_values_in_HSE06_unless_they_name_another_method": ["In this host HSE06 traps a hole with no defect, about 0.11 eV from its band's edge. So a defect binds one only by as much as its level is deeper than that.", "Some of these results are doubtful; see the notes after them."], "band_gap_eV": {"HSE06": 5.72, "DD-r²SCAN": 6.58, "HISS": 6.58, "r²SCAN": 4.59}, "level_above_valence_band_eV": {"HSE06": 1.8, "DD-r²SCAN": 2.2, "HISS": 2.31, "r²SCAN": 0.98}, "distance_between_the_minima_u½Å": {"HSE06": 4.33, "DD-r²SCAN": 4.32, "HISS": 4.14, "r²SCAN": 4.23}, "longest_move_of_an_atom_Å": {"HSE06": 0.35, "DD-r²SCAN": 0.34, "HISS": 0.31, "r²SCAN": 0.35}, "part_of_each_relaxation_energy_from_ions_beyond_the_cell_eV": 0.28, "states": [{"charge": 0, "net_spin_μB": 1, "structure_in_HSE06": "One O lies between the sites, with 1 O at 1.30 Å and 2 Hf at 2.37 to 2.88 Å. One F lies on a 3-fold site of O, with 2 Hf at 2.09 to 2.14 Å and 2 O at 2.45 to 2.54 Å. A 7-fold site of Hf is empty, 1.88 Å from the O and 2.13 Å from the F. A 3-fold site of O is empty, 1.04 Å from the O and 2.85 Å from the F. The two empty sites are 2.04 Å apart. Those two atoms are 2.76 Å apart.", "relaxation_is_a_rough_one_from_an_extended_curve_in": "r²SCAN", "relaxation_energy_eV": {"HSE06": 1.57, "DD-r²SCAN": 1.64, "HISS": 1.75, "r²SCAN": 1.32}, "phonon_energy_meV": {"HSE06": 23, "DD-r²SCAN": 24, "HISS": 26, "r²SCAN": 22}, "Huang_Rhys_factor": {"HSE06": 59.0, "DD-r²SCAN": 60.0, "HISS": 61.0, "r²SCAN": 51.0}}, {"charge": -1, "net_spin_μB": 0, "structure_in_HSE06": "One O lies between the sites, with 1 O at 1.43 Å and 2 Hf at 2.22 to 2.43 Å. One F lies on a 3-fold site of O, with 2 Hf at 2.07 to 2.16 Å and 2 O at 2.44 to 2.54 Å. A 7-fold site of Hf is empty, 2.13 Å from the O and 2.14 Å from the F. The two empty sites are 2.04 Å apart. Those two atoms are 2.98 Å apart.", "relaxation_energy_eV": {"HSE06": 1.63, "DD-r²SCAN": 1.69, "HISS": 1.73, "r²SCAN": 1.48}, "phonon_energy_meV": {"HSE06": 27, "DD-r²SCAN": 28, "HISS": 29, "r²SCAN": 26}, "Huang_Rhys_factor": {"HSE06": 53.0, "DD-r²SCAN": 54.0, "HISS": 54.0, "r²SCAN": 49.0}}], "electron_capture": {"reaction": "F_O–v_Hf(0) + e⁻ → F_O–v_Hf(-1)", "centre": "neutral", "energy_released_eV": {"HSE06": 3.92, "DD-r²SCAN": 4.38, "HISS": 4.26, "r²SCAN": 3.6}, "Marcus's_barrier_eV": {"HSE06": 0.84, "DD-r²SCAN": 1.1, "HISS": 0.91, "r²SCAN": 0.87}, "emitted_light_eV": {"HSE06": 2.29, "DD-r²SCAN": 2.68, "HISS": 2.53, "r²SCAN": 2.13}, "its_width_at_0_K_eV": {"HSE06": 0.53, "DD-r²SCAN": 0.54, "HISS": 0.56, "r²SCAN": 0.51}, "absorbed_light_that_frees_the_carrier_eV": {"HSE06": 5.49, "DD-r²SCAN": 6.01, "HISS": 6.01}, "direct_multiphonon_cross_section_at_300_K_cm²": {"HSE06": "under 1e-24", "DD-r²SCAN": "under 1e-24", "HISS": "under 1e-24", "r²SCAN": "under 1e-24"}, "in_HSE06": {"coupling_eV_per_u½Å": 0.019, "coupling_taken_at": "F_O–v_Hf(-1)", "Sommerfeld_factor_at_300_K": 1.0}}, "hole_capture": {"reaction": "F_O–v_Hf(-1) + h⁺ → F_O–v_Hf(0)", "centre": "attractive", "energy_released_eV": {"HSE06": 1.8, "DD-r²SCAN": 2.2, "HISS": 2.31, "r²SCAN": 0.98}, "barrier_rests_on_an_extended_curve_in": "HSE06, DD-r²SCAN, HISS and r²SCAN", "barrier_on_the_curves_eV": {"HSE06": 0.01, "DD-r²SCAN": 0.06, "HISS": 0.05, "r²SCAN": 0.02}, "Marcus's_barrier_eV": {"HSE06": 0.01, "DD-r²SCAN": 0.04, "HISS": 0.05, "r²SCAN": 0.03}, "emitted_light_eV": {"HSE06": 0.23, "DD-r²SCAN": 0.57, "HISS": 0.56}, "absorbed_light_that_frees_the_carrier_eV": {"HSE06": 3.43, "DD-r²SCAN": 3.9, "HISS": 4.04, "r²SCAN": 2.46}, "doubts_on_the_cross_section": "A value over 1.4e-14 cm² passes what s-wave scattering allows at 300 K, so it only shows that the capture is very fast.", "direct_multiphonon_cross_section_at_300_K_cm²": {"HSE06": 4.6e-14, "DD-r²SCAN": 1.1e-14, "HISS": 1.3e-14, "r²SCAN": 2.3e-14}, "its_range_among_the_hybrids_in_decades": 0.6, "in_HSE06": {"coupling_eV_per_u½Å": 0.0078, "coupling_taken_at": "F_O–v_Hf(0)", "Sommerfeld_factor_at_300_K": 15.0, "coefficient_at_300_K_cm³_per_s": 3.1e-07, "cross_section_cm²": {"150 K": 9.1e-14, "450 K": 3e-14}, "its_activation_energy_near_300_K_eV": -0.03}}, "agreement_between_methods": {"the_level_lies": {"in the gap's lower half": "HSE06, DD-r²SCAN, HISS and r²SCAN"}, "the_lower_barrier_on_the_curves_is": {"the hole's": "HSE06, DD-r²SCAN, HISS and r²SCAN"}, "the_electron's_capture_is": {"inverted": "HSE06, DD-r²SCAN, HISS and r²SCAN"}, "the_hole's_capture_is": {"inverted": "HSE06, DD-r²SCAN and HISS", "not inverted": "r²SCAN"}, "range_of_λ_among_the_hybrids_as_percent_of_its_mean": 9}, "atoms_in_HSE06": {"orbital_that_takes_the_carrier": "By Löwdin's projections at x = 0.5 and one k-point, which can make like atoms differ, it has 48% on O1 (mostly p) and 34% on O2 (mostly p), and 1% on the half of the atoms that is furthest from the defect.", "bonds_and_near_distances_that_change_most_Å_from_0_to_-1": ["O1–Hf5 2.882 → 2.431", "O3–O1 4.040 → 4.348", "O1–O5 2.979 → 3.238", "O1–F1 2.757 → 2.982", "Hf2–O2 2.294 → 2.100", "Hf5–O2 2.281 → 2.105", "O1–Hf3 2.375 → 2.216", "O10–Hf5 2.106 → 2.257", "O1–O2 1.300 → 1.435"], "shortest_distances_between_a_vacancy's_neighbours_Å": ["O–O 1.30 → 1.43 (2.79 in the perfect crystal)", "O–F 2.54 → 2.54 (2.57 in the perfect crystal)", "O–O 2.71 → 2.78 (2.53 in the perfect crystal)", "O–O 2.79 → 2.79 (2.57 in the perfect crystal)", "O–O 2.85 → 2.87 (2.65 in the perfect crystal)", "O–O 2.87 → 2.87 (3.25 in the perfect crystal)"], "columns": "atom | place at x = 0, in Å from the defect's middle | move to x = 1, in Å | moments at x = 0 and 1, in μB | Bader charges likewise", "nearest_atoms": ["O1 | 0.01 1.06 0.34 | 0.02 0.22 0.27 | 0.51 0.00 | -0.35 -0.70", "F1 | 0.82 -1.58 0.31 | 0.03 0.01 -0.05 | 0.00 0.00 | -0.78 -0.78", "O2 | -0.03 0.50 1.52 | -0.01 -0.17 0.18 | 0.40 0.00 | -0.47 -0.74", "Hf1 | 1.93 -3.17 -0.46 | 0.01 0.00 0.00 | 0.00 0.00 | 2.79 2.79", "Hf2 | 1.58 -0.97 2.22 | -0.05 0.02 -0.01 | 0.01 0.00 | 2.77 2.78", "Hf3 | 2.01 2.13 -0.34 | -0.13 -0.03 0.08 | 0.01 0.00 | 2.75 2.75", "Hf4 | -0.68 1.69 -2.69 | -0.01 -0.01 0.01 | 0.00 0.00 | 2.74 2.73", "O4 | 1.09 2.63 -2.14 | -0.02 -0.02 0.02 | 0.00 0.00 | -1.38 -1.38", "O5 | -2.12 0.67 -1.71 | -0.02 0.00 -0.01 | 0.01 0.00 | -1.35 -1.35", "O6 | -2.22 -2.15 1.31 | -0.01 -0.01 0.00 | 0.00 0.00 | -1.34 -1.34", "O8 | 3.03 -2.07 1.23 | -0.01 0.00 0.00 | 0.00 0.00 | -1.39 -1.40", "O9 | 0.74 3.59 0.32 | 0.04 0.14 -0.05 | 0.03 0.00 | -1.34 -1.35", "Hf5 | -1.57 1.73 2.66 | 0.14 -0.05 -0.14 | 0.01 0.00 | 2.76 2.77", "O10 | -2.52 3.20 3.84 | 0.02 0.00 -0.03 | 0.00 0.00 | -1.40 -1.41"]}, "curves_in_HSE06": {"columns": "x | Q in u½Å | the cell's energy in eV above its own minimum, of F_O–v_Hf(0) | of F_O–v_Hf(-1). Brackets mark a point that the curve leaves out, as one charge's electrons are changing their state there or before it, and a dash one that wasn't obtained.", "points": ["-1.55 | -6.70 | 2.624 | (6.013)", "-1.13 | -4.91 | 1.403 | 4.521", "-0.73 | -3.14 | 0.586 | 3.271", "-0.33 | -1.45 | 0.129 | 2.183", "0.00 | 0.00 | 0.000 | 1.345", "0.25 | 1.08 | 0.078 | 0.806", "0.50 | 2.16 | 0.318 | 0.380", "0.75 | 3.25 | 0.727 | 0.100", "1.00 | 4.33 | 1.285 | 0.000", "1.30 | 5.63 | (1.784) | 0.159", "1.58 | 6.83 | – | 0.618", "1.85 | 8.02 | – | 1.419", "2.13 | 9.23 | – | 2.620"]}, "host_crystal": {"primitive_cell_Å": ["5.1136 0.0000 -0.0068", "0.0000 5.1816 0.0000", "-0.8647 0.0000 5.2237"], "supercell_matrix": [[-1, 2, -1], [1, 2, 1], [2, -1, -1]], "nearest_image_Å": 12.4, "means_over_directions_in_r²SCAN": {"optical_permittivity": 4.55, "static_permittivity": 17.6, "mean_longitudinal_optical_phonon_meV": 83}, "masses_of_one_band_and_valley_in_HSE06": {"electron": {"density_of_states": 1.6, "harmonic_mean": 1.3}, "hole": {"density_of_states": 3.1, "harmonic_mean": 2.7}}}, "notes_on_the_results": {"notes_with_values_in_HSE06_unless_they_name_another_method": ["In r²SCAN the carrier changes its orbital on the defect between the minima. The curves keep to one orbital, so barriers beyond that change are less sure."]}, "run_times": ["HSE06 relaxation and search for lower electronic states in our DFT code, 3 runs (143 atoms): 30 to 34 s each on one H100.", "HSE06 in our DFT code: both charges' relaxations, the points of both curves, and the searches for lower electronic states (143 atoms): 216 s on one H100.", "HSE06 relaxation of the perfect supercell, and band edges in the primitive cell, in our DFT code (144 atoms): 19 s on one H200.", "HSE06 electron–phonon couplings with the band edges in our DFT code (143 atoms): 181 s on one H100.", "DD-r²SCAN in our DFT code: both charges' relaxations, the points of both curves, and the searches for lower electronic states (143 atoms): 336 s on one H100.", "DD-r²SCAN relaxation of the perfect supercell, and band edges in the primitive cell, in our DFT code (144 atoms): 26 s on one H200.", "HISS in our DFT code: both charges' relaxations, the points of both curves, and the searches for lower electronic states (143 atoms): 371 s on one H100.", "HISS relaxation of the perfect supercell, and band edges in the primitive cell, in our DFT code (144 atoms): 49 s on one H200.", "r²SCAN in our DFT code: both charges' relaxations, the points of both curves, and the searches for lower electronic states (143 atoms): 1,159 s on 32 vCPUs (Intel Xeon 6975P-C).", "r²SCAN relaxation of the perfect supercell, and band edges in the primitive cell, in our DFT code (144 atoms): 21 s on 32 vCPUs (AMD EPYC)."]}